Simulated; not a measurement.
{"formula": "K3AuS2", "space_group": "R-3c", "property": "band gap", "method": {"name": "HSE06, without phonons or spin–orbit coupling, but for the values that name the coupling", "program": "dft", "known_error": "In our tests on 150 semiconductors to which it gave 1 to 4 eV, HSE06 missed the measured gap by 0.3 eV on average, and was up to about 1 eV too narrow in ionic ones."}, "notes": ["The change that spin–orbit coupling makes to the gap is from HSE06 made self-consistent with it.", "In our tests on 16 gaps under 4 eV, HSE06 with the coupling was 0.2 eV narrower than measured on average, and it can be 1 eV narrower in an ionic crystal.", "Coordinates of k are in the reciprocal axes of the conventional cell."], "structure": {"cell": {"a": 8.539, "c": 17.568}, "sites": [["K", "18e", 0.284, 0, 0.25], ["Au", "6b", 0, 0, 0], ["S", "12c", 0, 0, 0.1317]], "relaxed_in": "r²SCAN+rVV10", "starting_structure": "a calculated one, made by putting other elements into a structure from the Materials Project or the Crystallography Open Database and relaxing it with the learned potential PET-OMat"}, "values": {"band_gap_eV": 3.58, "gap_type": "indirect", "valence_top_at": "zone-boundary point k = (0, 0.5, 1)", "conduction_bottom_at": "Γ", "least_direct_gap_eV": 3.65, "least_direct_gap_at": "Γ", "band_gap_with_spin_orbit_eV": 3.51, "least_direct_gap_with_spin_orbit_eV": 3.56}, "ground_state": {"method": "r²SCAN+rVV10", "program": "dft", "energy_above_hull_meV_per_atom": 0, "band_gap_eV": 2.88, "band_gap_with_spin_orbit_eV": 2.79, "magnetic_order": "none"}, "run_times": {"this_property": ["HSE06 single point with band energies, 2 runs (12 atoms): 14 s (3×3×3 k-mesh, bands at 3 k-points) and 20 s (16 k-points, bands at 1 k-point) on 16 vCPUs.", "HSE06+SOC single point with band energies (12 atoms, 16 k-points, bands at 1 k-point): 2.4 min on 16 vCPUs (Intel Xeon).", "Together these used 48 vCPU-minutes."]}}